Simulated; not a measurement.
{"subject": "A step of wet etching: the Si–Ge bond of Si(OH)–Ge at a corner of a ten-atom cage cut from silicon and capped with H, as on a (111) face, with Si elsewhere, attacked in water by H₂O₂, as an oxidant, with 3 further water molecules", "context": "The cluster is a free molecule that stands for one site of SiGe, with no lattice to hold it. The etchant is met in peroxide baths. Clusters and etchants are crossed systematically, so this needn't be a workable etch, and one step's rate isn't a film's etch rate.", "cluster_smiles": "O[Si:1]12[SiH2][SiH]3[SiH2][SiH]([SiH2][SiH]([SiH2]3)[GeH2:2]1)[SiH2]2", "etchant_smiles": "[OH:3][OH:4]", "numbered_atoms": "1 is the centre, 2 leaves it, and 3 or an atom like it attacks, and parts from 4. Protons on N, O, S and halogens are free to move, so the names are of the starting forms.", "total_charge": 0, "method": {"search": "A learned potential (OrbMol-v2), with a correction for the solvent that we fitted to DFT, searched at random for the complexes, intermediates and saddles, with protons passing directly or by way of the other molecules. It kept only paths on which the named etchant breaks the named bond, though a water may bind the centre too, and which leave the cluster's other bonds whole. So an attack by another of the molecules, on another bond or on a capping group may be faster. Most of that search ran on a quicker network that we taught to copy the potential, which then refined the lowest. All structures are closed shells, so no path by way of radicals, or of the solid's own electrons and holes, was searched.", "structures_and_vibrations": "B3LYP-D4 in PySCF, in a C-PCM continuum of water with SMD's radii (but at least 2 Å for metals), then converged the lowest candidates, followed each saddle downhill to both its ends by relaxations in short steps, and gave the vibrations, by differences of its forces. Its basis is def2-SVP on H to F, and def2-TZVP on heavier atoms without the main groups' f functions, with diffuse functions on N, chalcogens and halogens. Every structure, vibration and energy here is from DFT or beyond. ", "energies": "Final energies are single points by PySCF, in the def2-TZVPD basis with density fitting, in SMD's continuum of water at 25 °C, with SMD18's radii for Br and I and at least 2 Å for each metal. Elements past Kr have def2's scalar-relativistic core potentials, and there is no other relativity, no spin–orbit coupling and no counterpoise correction. The second continuum is C-PCM, with 1.2 times the van der Waals radii (1.32 Å for H, and at least 2.4 Å for metals) and no surface tensions. The values in a vacuum are on the same structures. There most ions with two or more negative charges don't bind their last electrons, which only the basis holds in.", "charges_and_bond_orders": "Charges, Wiberg's bond orders (both in intrinsic atomic orbitals) and frontier levels are ωB97M-V's in SMD. Atoms are numbered by their lines in that point's own structure, and angles are in degrees.", "free_energies": "A free energy adds to each method's energy the zero-point and thermal terms of a rigid rotor and harmonic oscillator, with Grimme's free-rotor entropy for soft modes, at 1 mol/L. Each state is the lowest arrangement that was found for it, with no symmetry number or entropy of conformers, so values are for one bond. Changes of conformer and of hydrogen bonds, the moves of protons away from an intermediate's centre or within the reactants' and products' complexes, and a metal's uptake of water are all taken to be fast.", "barriers_and_rates": "The barrier is the largest rise in free energy along the path, from the separate reactants, their complex, or any intermediate that is reached before that rise's top. B3LYP-D4, with estimated thermal terms, judges which minima off the path are so reached. But where such a minimum seemed deep enough to raise the barrier, and its way in lay within about 30 kJ/mol of that top, ωB97M-V at 25 °C settles it for all methods. Every method's barrier is along the path that is lowest by ωB97M-V, which needn't be its own lowest. Rates are Eyring's, with no tunnelling or recrossing. The continuum is that of pure water at 25 °C at every temperature, which is a rough stand-in for a hot or concentrated bath, and its own entropy is counted in the energy. Bringing molecules together costs a gas's entropy here, so a barrier from the separate reactants probably grows too fast with temperature, by roughly 15 kJ/mol in 100 K, and these rates give no reliable activation energy."}, "known_errors": "These calculations missed their check against measurements, in every method. On 31 measured rates of molecules in water, ωB97M-V's barriers are 13 kJ/mol (17%) off on average, which is over a hundredfold in rate. It orders 49 of 53 clearly different pairs of molecules' rates rightly, but its differences are about as far off as the measured ones are large. Against 19 etch rates of Si, Ge and their compounds, each taken as one site's barrier, it's 27 kJ/mol (30%) off, and orders only 16 of 21 clear pairs rightly, so it doesn't predict selectivities. Its 22 activation energies are 30 kJ/mol (51%) too low on average. No molecule tested an oxidation, fluoride's attack on Si, or any bond of Si or Ge but Si–O, and nothing tested HfO₂, ZrO₂, a low-k film or any III–V compound but AlN. For bonds of Ge, ωB97M-V rightly makes SiGe slower than Si in TMAH, but with a barrier 40 kJ/mol (46%) too high. That of Ge in H₂O₂ is 57 (83%) too high, which wrongly makes it slower than Si there, though it really etches far faster. In our oxidations by peroxides, ωB97M-V is on average 14 kJ/mol (about 12% of the barrier) above CCSD(T) at 100 highest saddles whose O–O is over 1.7 Å, by up to 49, but on average level with it at 292 shorter ones. So a barrier with a long O–O is probably too high, and its choice between two mechanisms with unlike O–O lengths is unreliable. The products' complex is the lowest oxidised form that was found, which may lie further steps beyond the last saddle. In our own tests, three new searches in place of the one, with an earlier and less thorough way of following them up, moved 102 barriers by 4 kJ/mol (6%) on average, 13 of them by over 10, and by at most 26. Converging and vibrating the structures again in a triple-zeta basis on every atom moved 21 smaller cases' barriers by 1.2 kJ/mol (1.4%) on average, and by at most 4. The forces leave out the grid's response. Adding it, on a finer grid, moved 34 structures' free energies by 0.3 kJ/mol on average (0.4% of a typical barrier), and by at most 3.", "separate_reactants": {"about": "The zero of every level is the cluster alone at 1 mol/L, and the etchant together with its waters at 1 mol/L, each in the continuum.", "cluster": {"centre": "Si2", "centre's_charge": 0.59, "centre's_neighbours": [{"atoms": "Si2–Ge10", "group": "GeH₂(Si), which leaves", "length_ang": 2.394, "bond_order": 0.96, "charge": 0.07}, {"atoms": "Si2–O1", "group": "OH", "length_ang": 1.681, "bond_order": 0.74, "charge": -0.89, "hydrogen_bonds_accepted": 0, "angle_from_the_leaving_atom": 107}, {"atoms": "Si2–Si3", "group": "SiH₂(Si)", "length_ang": 2.353, "bond_order": 0.95, "charge": 0.19, "angle_from_the_leaving_atom": 109}, {"atoms": "Si2–Si11", "group": "SiH₂(Si)", "length_ang": 2.353, "bond_order": 0.95, "charge": 0.19, "angle_from_the_leaving_atom": 109}], "highest_filled_eV": -9.025, "lowest_empty_eV": 0.227}, "etchant_with_its_waters": {"molecules": "H₂O₂ + 3 H₂O", "highest_filled_eV": -10.452}}, "mechanism": "oxidation in several steps", "lowest_path_found": [{"point": "the reactants' complex", "molecules": "GeSi₉H₁₆O + H₂O₂ + 3 H₂O", "free_energy_at_25_C_kJ_per_mol": {"ωB97M-V": 19.9, "PBE0-D3(BJ)": 15.0, "r²SCAN-D4": 16.3, "LC-ωPBE-D3(BJ)": 17.8, "ωB97M-V in C-PCM": 28.2}, "energy_without_thermal_terms_by_ωB97M-V_kJ_per_mol": -41.9, "centre": "Si2", "centre's_charge": 0.57, "centre's_neighbours": [{"atoms": "Si2–Ge10", "group": "GeH₂(Si), which leaves", "length_ang": 2.403, "bond_order": 0.94, "charge": 0.03}, {"atoms": "Si2–O1", "group": "OH", "length_ang": 1.676, "bond_order": 0.75, "charge": -0.87, "hydrogen_bonds_accepted": 1, "angle_from_the_leaving_atom": 111}, {"atoms": "Si2–Si3", "group": "SiH₂(Si)", "length_ang": 2.355, "bond_order": 0.95, "charge": 0.2, "angle_from_the_leaving_atom": 106}, {"atoms": "Si2–Si11", "group": "SiH₂(Si)", "length_ang": 2.347, "bond_order": 0.97, "charge": 0.21, "angle_from_the_leaving_atom": 112}]}, {"point": "saddle 1", "what": "Between the two ends of its descents, Si2–O12 forms and H34 moves from O12 to O15.", "unstable_mode_per_cm": "452i", "that_mode_mostly_changes": ["O12–H34", "O15–H34"], "free_energy_at_25_C_kJ_per_mol": {"ωB97M-V": 71.5, "PBE0-D3(BJ)": 68.9, "r²SCAN-D4": 56.9, "LC-ωPBE-D3(BJ)": 77.9, "ωB97M-V in C-PCM": 73.3}, "energy_without_thermal_terms_by_ωB97M-V_kJ_per_mol": 18.2, "note": "By ωB97M-V, with the thermal terms, it lies under a neighbouring minimum, and so is no barrier from that side.", "centre": "Si2", "centre's_charge": 0.71, "centre's_neighbours": [{"atoms": "Si2–Ge10", "group": "GeH₂(Si), which leaves", "length_ang": 2.526, "bond_order": 0.76, "charge": -0.1}, {"atoms": "Si2–O1", "group": "OH", "length_ang": 1.72, "bond_order": 0.66, "charge": -0.84, "hydrogen_bonds_accepted": 1, "angle_from_the_leaving_atom": 92}, {"atoms": "Si2–Si3", "group": "SiH₂(Si)", "length_ang": 2.351, "bond_order": 0.93, "charge": 0.2, "angle_from_the_leaving_atom": 96}, {"atoms": "Si2–Si11", "group": "SiH₂(Si)", "length_ang": 2.358, "bond_order": 0.93, "charge": 0.18, "angle_from_the_leaving_atom": 94}, {"atoms": "Si2–O12", "group": "O(O)", "length_ang": 2.021, "bond_order": 0.32, "charge": -0.47, "hydrogen_bonds_accepted": 1, "angle_from_the_leaving_atom": 173}], "other_changing_bonds": [{"atoms": "O12–H34", "length_ang": 1.276, "bond_order": 0.36}, {"atoms": "O15–H34", "length_ang": 1.153, "bond_order": 0.48}]}, {"point": "intermediate 1", "what": "an adduct", "molecules": "GeSi₉H₁₇O₃⁻ + H₃O⁺ + 2 H₂O", "free_energy_at_25_C_kJ_per_mol": {"ωB97M-V": 76.1, "PBE0-D3(BJ)": 73.6, "r²SCAN-D4": 60.6, "LC-ωPBE-D3(BJ)": 86.4, "ωB97M-V in C-PCM": 80.7}, "energy_without_thermal_terms_by_ωB97M-V_kJ_per_mol": 14.9, "centre": "Si2", "centre's_charge": 0.77, "centre's_neighbours": [{"atoms": "Si2–Ge10", "group": "GeH₂(Si), which leaves", "length_ang": 2.579, "bond_order": 0.69, "charge": -0.14}, {"atoms": "Si2–O1", "group": "OH", "length_ang": 1.726, "bond_order": 0.65, "charge": -0.85, "hydrogen_bonds_accepted": 1, "angle_from_the_leaving_atom": 89}, {"atoms": "Si2–Si3", "group": "SiH₂(Si)", "length_ang": 2.353, "bond_order": 0.92, "charge": 0.18, "angle_from_the_leaving_atom": 94}, {"atoms": "Si2–Si11", "group": "SiH₂(Si)", "length_ang": 2.365, "bond_order": 0.91, "charge": 0.17, "angle_from_the_leaving_atom": 91}, {"atoms": "Si2–O12", "group": "O(O)", "length_ang": 1.881, "bond_order": 0.42, "charge": -0.52, "hydrogen_bonds_accepted": 1, "angle_from_the_leaving_atom": 172}]}, {"point": "saddle 2", "what": "Between the two ends of its descents, H17 moves from O15 to O1.", "unstable_mode_per_cm": "566i", "that_mode_mostly_changes": ["O1–H17", "O15–H17"], "free_energy_at_25_C_kJ_per_mol": {"ωB97M-V": 79.3, "PBE0-D3(BJ)": 76.6, "r²SCAN-D4": 61.8, "LC-ωPBE-D3(BJ)": 91.1, "ωB97M-V in C-PCM": 89.5}, "energy_without_thermal_terms_by_ωB97M-V_kJ_per_mol": 29.6, "centre": "Si2", "centre's_charge": 0.81, "centre's_neighbours": [{"atoms": "Si2–Ge10", "group": "GeH₂(Si), which leaves", "length_ang": 2.622, "bond_order": 0.64, "charge": -0.16}, {"atoms": "Si2–O1", "group": "OH", "length_ang": 1.739, "bond_order": 0.61, "charge": -0.77, "hydrogen_bonds_accepted": 1, "angle_from_the_leaving_atom": 89}, {"atoms": "Si2–Si3", "group": "SiH₂(Si)", "length_ang": 2.367, "bond_order": 0.9, "charge": 0.18, "angle_from_the_leaving_atom": 89}, {"atoms": "Si2–Si11", "group": "SiH₂(Si)", "length_ang": 2.352, "bond_order": 0.92, "charge": 0.18, "angle_from_the_leaving_atom": 91}, {"atoms": "Si2–O12", "group": "O(O)", "length_ang": 1.823, "bond_order": 0.47, "charge": -0.54, "hydrogen_bonds_accepted": 1, "angle_from_the_leaving_atom": 172}], "other_changing_bonds": [{"atoms": "O1–H17", "length_ang": 1.221, "bond_order": 0.4}, {"atoms": "O15–H17", "length_ang": 1.193, "bond_order": 0.43}]}, {"point": "intermediate 2", "what": "an adduct", "molecules": "GeSi₉H₁₈O₃ + 3 H₂O", "free_energy_at_25_C_kJ_per_mol": {"ωB97M-V": 69.7, "PBE0-D3(BJ)": 72.3, "r²SCAN-D4": 60.2, "LC-ωPBE-D3(BJ)": 82.8, "ωB97M-V in C-PCM": 69.7}, "energy_without_thermal_terms_by_ωB97M-V_kJ_per_mol": 13.6, "centre": "Si2", "centre's_charge": 0.72, "centre's_neighbours": [{"atoms": "Si2–Ge10", "group": "GeH₂(Si), which leaves", "length_ang": 2.53, "bond_order": 0.72, "charge": -0.06}, {"atoms": "Si2–O1", "group": "OH₂", "length_ang": 1.977, "bond_order": 0.35, "charge": -0.72, "hydrogen_bonds_accepted": 0, "angle_from_the_leaving_atom": 171}, {"atoms": "Si2–Si3", "group": "SiH₂(Si)", "length_ang": 2.358, "bond_order": 0.93, "charge": 0.18, "angle_from_the_leaving_atom": 95}, {"atoms": "Si2–Si11", "group": "SiH₂(Si)", "length_ang": 2.356, "bond_order": 0.93, "charge": 0.17, "angle_from_the_leaving_atom": 95}, {"atoms": "Si2–O12", "group": "O(O)", "length_ang": 1.733, "bond_order": 0.66, "charge": -0.55, "hydrogen_bonds_accepted": 0, "angle_from_the_leaving_atom": 79}]}, {"point": "saddle 3", "what": "Between the two ends of its descents, Ge10–O12 forms, Si2–Ge10 breaks, O12–O13 breaks, H17 moves from O1 to O14, H34 moves from O15 to O13 and H39 moves from O14 to O15.", "unstable_mode_per_cm": "363i", "that_mode_mostly_changes": ["O12–O13", "Ge10–O12"], "free_energy_at_25_C_kJ_per_mol": {"ωB97M-V": 92.4, "PBE0-D3(BJ)": 83.1, "r²SCAN-D4": 52.1, "LC-ωPBE-D3(BJ)": 114.7, "ωB97M-V in C-PCM": 89.9}, "energy_without_thermal_terms_by_ωB97M-V_kJ_per_mol": 38.4, "centre": "Si2", "centre's_charge": 0.78, "centre's_neighbours": [{"atoms": "Si2–Ge10", "group": "GeH₂(Si), which leaves", "length_ang": 2.584, "bond_order": 0.62, "charge": -0.01}, {"atoms": "Si2–O1", "group": "OH₂", "length_ang": 1.878, "bond_order": 0.42, "charge": -0.72, "hydrogen_bonds_accepted": 0, "angle_from_the_leaving_atom": 165}, {"atoms": "Si2–Si3", "group": "SiH₂(Si)", "length_ang": 2.358, "bond_order": 0.93, "charge": 0.17, "angle_from_the_leaving_atom": 95}, {"atoms": "Si2–Si11", "group": "SiH₂(Si)", "length_ang": 2.357, "bond_order": 0.93, "charge": 0.17, "angle_from_the_leaving_atom": 95}, {"atoms": "Si2–O12", "group": "O(O)", "length_ang": 1.71, "bond_order": 0.67, "charge": -0.56, "hydrogen_bonds_accepted": 0, "angle_from_the_leaving_atom": 70}], "other_changing_bonds": [{"atoms": "O1–H17", "length_ang": 1.023, "bond_order": 0.66}, {"atoms": "Ge10–O12", "length_ang": 2.556, "bond_order": 0.14}, {"atoms": "O12–O13", "length_ang": 1.612, "bond_order": 0.82}, {"atoms": "O14–H17", "length_ang": 1.558, "bond_order": 0.18}]}, {"point": "the products' complex", "molecules": "GeSi₉H₁₆O₂ + 4 H₂O", "free_energy_at_25_C_kJ_per_mol": {"ωB97M-V": -414.7, "PBE0-D3(BJ)": -397.1, "r²SCAN-D4": -409.4, "LC-ωPBE-D3(BJ)": -408.5, "ωB97M-V in C-PCM": -413.5}, "energy_without_thermal_terms_by_ωB97M-V_kJ_per_mol": -475.6, "centre": "Si2", "centre's_charge": 1.06, "centre's_neighbours": [{"atoms": "Si2–Ge10", "group": "GeH₂(O)(Si), which leaves", "length_ang": 3.252, "bond_order": 0, "charge": 0.66}, {"atoms": "Si2–O1", "group": "OH", "length_ang": 1.661, "bond_order": 0.77, "charge": -0.88, "hydrogen_bonds_accepted": 1}, {"atoms": "Si2–Si3", "group": "SiH₂(Si)", "length_ang": 2.347, "bond_order": 0.92, "charge": 0.17}, {"atoms": "Si2–Si11", "group": "SiH₂(Si)", "length_ang": 2.359, "bond_order": 0.93, "charge": 0.16}, {"atoms": "Si2–O12", "group": "O(Ge)", "length_ang": 1.647, "bond_order": 0.75, "charge": -0.96, "hydrogen_bonds_accepted": 1}], "imaginary_modes_counted_as_real_per_cm": ["7i"]}], "barrier": {"at_25_C_kJ_per_mol": {"ωB97M-V": 92.4, "PBE0-D3(BJ)": 83.1, "r²SCAN-D4": 61.8, "LC-ωPBE-D3(BJ)": 114.7, "ωB97M-V in C-PCM": 89.9}, "range_over_the_methods_kJ_per_mol": 52.9, "that_range_as_percent_of_ωB97M-V's_barrier": 57, "by_ωB97M-V_it_runs": "from the separate reactants to saddle 3", "its_parts_by_ωB97M-V_kJ_per_mol": {"energy_in_a_vacuum": -11.5, "the_continuum": 49.9, "zero_point_energy": -0.8, "thermal_enthalpy": 0.9, "minus_T_times_entropy": 53.9}, "the_same_rise_by_the_structures'_B3LYP-D4_kJ_per_mol": 84.4}, "rates": [{"celsius": 25, "barrier_by_ωB97M-V_kJ_per_mol": 92.4, "log10_of_the_rate_per_second_with_1_mol_per_L_of_etchant": {"ωB97M-V": -3.4, "PBE0-D3(BJ)": -1.8, "r²SCAN-D4": 2.0, "LC-ωPBE-D3(BJ)": -7.3, "ωB97M-V in C-PCM": -3.0}, "log10_of_the_dilute_rate_constant_from_the_separate_reactants_by_ωB97M-V_L_per_mol_s": -3.4}, {"celsius": 80, "barrier_by_ωB97M-V_kJ_per_mol": 103.2, "log10_of_the_rate_per_second_with_1_mol_per_L_of_etchant": {"ωB97M-V": -2.4, "PBE0-D3(BJ)": -1.0, "r²SCAN-D4": 2.1, "LC-ωPBE-D3(BJ)": -5.7, "ωB97M-V in C-PCM": -2.0}}], "net_reaction": {"about": "That bond's reaction with the neutral reagent, between separate molecules in the continuum with no explicit water, each at 1 mol/L but for water, which is pure. The path's own products may differ from these, as by taking up water. Against eight measured equilibria, ωB97M-V's net reactions are 28 kJ/mol (109%) too favourable for the four in which HF replaces a borate's OH, and 6 (47%) off on average for the rest.", "smiles": "OO + O[Si]12[SiH2][SiH]3[SiH2][SiH]([SiH2][SiH]([SiH2]3)[GeH2]1)[SiH2]2 >> O + O[Si]12[O][GeH2][SiH]3[SiH2][SiH]([SiH2][SiH]([SiH2]3)[SiH2]1)[SiH2]2", "free_energy_at_25_C_kJ_per_mol": {"ωB97M-V": -426.1, "PBE0-D3(BJ)": -403.5, "r²SCAN-D4": -416.4, "LC-ωPBE-D3(BJ)": -418.4, "ωB97M-V in C-PCM": -424.8}, "energy_without_thermal_terms_by_ωB97M-V_kJ_per_mol": -442.0}, "other_saddles_or_held_points": {"about": "These are the structures' own B3LYP-D4 energies, with no thermal terms, above the reactants' complex. None is on the paths above.", "list": [{"between": ["the products' complex", "intermediate 1"], "is_a_saddle": true, "energy_kJ_per_mol": 82.8, "changing_bonds_ang": ["Si–Ge 2.56", "Ge–O 2.59", "O–O 1.57", "O–H 1.03"]}]}, "starts_in_the_search": 8553, "series": ["M(OH)–M′ in a ten-atom cage, as on a (111) face, in which what changes is the elements", "Si(OH)–Ge at a corner of a ten-atom cage cut from silicon and capped with H, as on a (111) face, with Si elsewhere with each etchant"], "structures_ang": {"the separate cluster": ["O -2.945 -1.892 1.691", "Si -1.679 -1.040 0.986", "Si 0.013 -0.554 2.547", "Si 1.805 0.537 1.488", "Si 1.036 2.537 0.530", "Si -0.632 2.065 -1.052", "Si 0.269 0.694 -2.731", "Si 1.049 -1.311 -1.795", "Si 2.697 -0.834 -0.195", "Ge -0.775 -2.444 -0.728", "Si -2.419 0.970 0.010", "H -3.428 -1.461 2.414", "H -0.528 0.317 3.629", "H 0.493 -1.815 3.180", "H 2.862 0.840 2.497", "H 2.168 3.249 -0.127", "H 0.489 3.428 1.592", "H -1.123 3.337 -1.657", "H -0.771 0.402 -3.758", "H 1.389 1.408 -3.406", "H 1.617 -2.182 -2.864", "H 3.847 -0.141 -0.842", "H 3.204 -2.101 0.401", "H -1.867 -2.778 -1.770", "H -0.280 -3.775 -0.117", "H -3.495 0.682 -0.981", "H -2.996 1.862 1.056"], "the reactants' complex": ["O 1.524 -2.149 0.455", "Si 0.985 -0.567 0.326", "Si 2.757 0.927 -0.090", "Si 1.963 3.139 -0.153", "Si 0.937 3.671 1.890", "Si -0.837 2.187 2.289", "Si -2.426 2.347 0.568", "Si -1.417 1.929 -1.508", "Si 0.370 3.406 -1.857", "Ge -0.558 -0.308 -1.498", "Si 0.023 0.005 2.389", "O -0.231 -3.991 1.361", "O -1.225 -4.037 0.321", "O -3.031 -2.168 1.029", "O -0.221 -4.009 -2.264", "O 2.350 -3.267 -1.794", "H 0.426 -3.324 1.019", "H 3.793 0.807 0.974", "H 3.405 0.593 -1.391", "H 3.108 4.066 -0.393", "H 1.924 3.577 3.001", "H 0.430 5.071 1.844", "H -1.482 2.516 3.594", "H -3.040 3.704 0.583", "H -3.511 1.352 0.803", "H -2.424 2.083 -2.597", "H -0.112 4.816 -1.860", "H 0.990 3.133 -3.184", "H 0.183 -0.579 -2.829", "H -1.728 -1.312 -1.413", "H 1.078 -0.060 3.441", "H -1.049 -0.954 2.766", "H 2.627 -2.604 -2.444", "H -1.876 -3.329 0.588", "H -2.816 -1.327 0.593", "H -2.975 -1.970 1.977", "H -0.589 -3.977 -1.350", "H -0.679 -3.297 -2.737", "H 1.914 -2.555 -0.376", "H 1.439 -3.545 -2.074"], "saddle 1": ["O 0.103 0.000 -2.815", "Si -0.331 -0.048 -1.152", "Si -2.614 -0.215 -0.614", "Si -3.084 0.525 1.570", "Si -1.573 -0.443 3.081", "Si 0.600 0.322 2.640", "Si 0.658 2.662 2.775", "Si -0.777 3.508 1.131", "Si -2.951 2.862 1.710", "Ge -0.191 2.466 -0.954", "Si 1.285 -0.436 0.522", "O -0.249 -2.040 -1.482", "O -1.027 -2.424 -2.648", "O 2.668 -0.866 -3.369", "O 1.856 -3.043 -2.146", "O 3.455 -3.903 -0.218", "H -0.071 0.834 -3.277", "H -3.392 0.640 -1.559", "H -3.162 -1.596 -0.734", "H -4.468 0.084 1.921", "H -1.618 -1.928 2.960", "H -1.957 -0.097 4.479", "H 1.535 -0.263 3.648", "H 0.254 3.100 4.142", "H 2.055 3.132 2.549", "H -0.681 4.998 1.084", "H -3.304 3.312 3.087", "H -3.944 3.466 0.776", "H -1.074 3.175 -2.031", "H 1.246 2.987 -1.272", "H 2.535 0.281 0.134", "H 1.650 -1.870 0.688", "H -0.770 -1.720 -3.281", "H 0.874 -2.581 -1.757", "H 3.298 -0.330 -2.863", "H 1.789 -0.443 -3.217", "H 2.318 -2.276 -2.609", "H 2.443 -3.358 -1.396", "H 3.138 -3.603 0.649", "H 3.479 -4.872 -0.154"], "intermediate 1": ["O 0.066 -0.039 -2.799", "Si -0.360 -0.167 -1.132", "Si -2.656 -0.173 -0.619", "Si -3.130 0.589 1.557", "Si -1.668 -0.418 3.089", "Si 0.530 0.290 2.682", "Si 0.641 2.628 2.820", "Si -0.733 3.501 1.139", "Si -2.932 2.922 1.694", "Ge -0.147 2.394 -0.916", "Si 1.241 -0.488 0.578", "O -0.266 -2.025 -1.409", "O -1.057 -2.467 -2.557", "O 2.552 -0.959 -3.469", "O 1.916 -3.065 -2.163", "O 3.631 -3.729 -0.335", "H -0.114 0.814 -3.223", "H -3.372 0.726 -1.573", "H -3.293 -1.517 -0.749", "H -4.530 0.190 1.895", "H -1.752 -1.902 2.970", "H -2.063 -0.062 4.483", "H 1.430 -0.315 3.710", "H 0.221 3.075 4.179", "H 2.055 3.062 2.628", "H -0.596 4.989 1.091", "H -3.295 3.385 3.064", "H -3.898 3.549 0.746", "H -0.980 3.145 -2.010", "H 1.309 2.893 -1.209", "H 2.482 0.250 0.197", "H 1.652 -1.908 0.785", "H -0.785 -1.814 -3.235", "H 1.040 -2.683 -1.753", "H 3.226 -0.412 -3.034", "H 1.688 -0.514 -3.275", "H 2.301 -2.273 -2.692", "H 2.567 -3.320 -1.424", "H 3.321 -3.461 0.546", "H 3.755 -4.690 -0.278"], "saddle 2": ["O 0.227 1.106 2.225", "Si -0.269 0.106 0.891", "Si -1.656 1.011 -0.800", "Si -1.511 -0.177 -2.827", "Si -1.387 -2.482 -2.416", "Si 0.606 -3.009 -1.295", "Si 2.440 -2.214 -2.522", "Si 2.249 0.114 -2.669", "Si 0.382 0.526 -4.018", "Ge 1.825 0.947 -0.445", "Si 0.560 -2.095 0.874", "O -1.824 -0.259 1.769", "O -1.659 -0.895 3.078", "O -3.495 1.697 2.609", "O -1.217 2.600 3.452", "O 2.708 1.631 2.965", "H -0.499 1.852 2.862", "H -1.217 2.415 -1.054", "H -3.104 1.089 -0.446", "H -2.746 0.107 -3.619", "H -1.456 -3.225 -3.707", "H -2.556 -2.912 -1.596", "H 0.699 -4.495 -1.167", "H 3.696 -2.602 -1.819", "H 2.469 -2.860 -3.867", "H 3.473 0.679 -3.317", "H 0.248 1.980 -4.321", "H 0.469 -0.191 -5.323", "H 1.866 2.506 -0.612", "H 3.198 0.671 0.270", "H -0.218 -3.051 1.716", "H 1.954 -2.100 1.407", "H 1.189 1.286 2.442", "H -1.489 -0.136 3.666", "H -3.886 2.225 1.895", "H -3.024 0.949 2.159", "H -2.166 2.344 3.183", "H -1.138 2.436 4.407", "H 2.957 1.076 3.722", "H 3.303 1.352 2.248"], "intermediate 2": ["O -0.032 2.124 1.258", "Si -0.622 0.396 0.499", "Si -1.004 1.471 -1.564", "Si 0.218 0.518 -3.333", "Si 2.449 0.182 -2.692", "Si 2.558 -1.391 -0.955", "Si 1.543 -3.394 -1.631", "Si -0.708 -2.943 -2.094", "Si -0.745 -1.527 -3.958", "Ge -1.672 -1.795 -0.206", "Si 1.494 -0.532 0.957", "O -1.899 0.251 1.662", "O -2.069 1.224 2.752", "O 1.012 2.094 3.678", "O -0.414 -0.109 4.514", "O -1.871 4.045 1.207", "H 0.373 2.121 2.182", "H -0.705 2.933 -1.543", "H -2.454 1.339 -1.894", "H 0.179 1.465 -4.487", "H 3.243 -0.296 -3.859", "H 3.047 1.472 -2.243", "H 3.990 -1.642 -0.614", "H 2.249 -3.945 -2.823", "H 1.667 -4.397 -0.535", "H -1.420 -4.217 -2.416", "H 0.003 -2.115 -5.106", "H -2.144 -1.287 -4.413", "H -1.662 -2.856 0.937", "H -3.183 -1.654 -0.568", "H 1.303 -1.649 1.929", "H 2.439 0.430 1.595", "H -1.569 0.771 3.474", "H -0.129 -0.965 4.154", "H 1.968 1.934 3.641", "H -0.720 2.852 1.252", "H -1.960 4.428 0.320", "H -0.634 -0.279 5.444", "H 0.626 1.281 4.078", "H -2.742 3.662 1.400"], "saddle 3": ["O -0.143 1.993 1.394", "Si -0.550 0.366 0.549", "Si -1.020 1.432 -1.500", "Si 0.190 0.556 -3.315", "Si 2.447 0.294 -2.736", "Si 2.660 -1.295 -1.025", "Si 1.695 -3.326 -1.686", "Si -0.580 -2.946 -2.085", "Si -0.723 -1.513 -3.931", "Ge -1.582 -1.898 -0.148", "Si 1.603 -0.516 0.923", "O -1.824 -0.057 1.608", "O -2.166 0.935 2.832", "O 1.028 2.021 3.693", "O -0.357 -0.127 4.578", "O -2.002 3.830 1.293", "H 0.325 2.009 2.303", "H -0.758 2.900 -1.444", "H -2.474 1.267 -1.792", "H 0.084 1.516 -4.454", "H 3.227 -0.141 -3.930", "H 3.009 1.599 -2.285", "H 4.108 -1.496 -0.718", "H 2.377 -3.849 -2.903", "H 1.880 -4.330 -0.600", "H -1.258 -4.240 -2.401", "H 0.010 -2.072 -5.103", "H -2.143 -1.319 -4.340", "H -1.501 -2.984 0.964", "H -3.096 -1.803 -0.498", "H 1.473 -1.656 1.878", "H 2.515 0.476 1.563", "H -3.083 0.640 2.968", "H -1.094 0.173 3.989", "H 1.980 1.861 3.596", "H -0.848 2.716 1.394", "H -1.685 4.665 0.912", "H -0.032 -0.947 4.175", "H 0.659 1.200 4.114", "H -2.351 4.068 2.167"], "the products' complex": ["O 0.129 2.158 1.736", "Si 0.411 1.100 0.489", "Si 0.408 2.123 -1.624", "Si 0.900 0.437 -3.183", "Si 3.104 -0.276 -2.800", "Si 3.251 -1.336 -0.710", "Si 2.010 -3.321 -0.864", "Si -0.253 -2.835 -1.234", "Si -0.592 -1.381 -3.053", "Ge -1.127 -1.756 0.717", "Si 2.478 0.083 0.997", "O -0.834 0.026 0.374", "O -0.836 0.804 3.987", "O -3.426 0.231 3.246", "O -3.310 1.362 0.721", "O -2.028 3.677 1.355", "H -0.444 1.297 3.230", "H 1.426 3.204 -1.741", "H -0.933 2.709 -1.903", "H 0.800 0.983 -4.568", "H 3.531 -1.233 -3.859", "H 4.016 0.900 -2.851", "H 4.674 -1.687 -0.431", "H 2.541 -4.133 -1.994", "H 2.136 -4.124 0.383", "H -1.022 -4.093 -1.457", "H -0.436 -2.181 -4.301", "H -1.995 -0.882 -3.013", "H -0.389 -2.048 2.039", "H -2.651 -1.840 0.898", "H 2.403 -0.661 2.286", "H 3.474 1.180 1.161", "H -0.307 -0.006 4.053", "H -3.456 0.986 1.622", "H -3.465 -0.722 3.074", "H -0.626 2.805 1.610", "H -2.600 2.914 1.076", "H -2.506 0.887 0.423", "H -2.492 0.396 3.532", "H -1.966 4.251 0.576"]}, "run_times": ["search by a learned potential (OrbMol-v2) plus a model of solvation (40 atoms): 1,158 s on 32 vCPUs (AMD EPYC).", "convergence of saddles, with the descents to their ends, by B3LYP-D4 in C-PCM water, in PySCF, 5 runs (40 atoms): 1,206 to 4,341 s each on 32 vCPUs (AMD EPYC, Intel Xeon).", "relaxation of the lowest candidates by B3LYP-D4 in C-PCM water, in PySCF, 5 runs (40 atoms): 116 to 1,703 s each on 32 vCPUs (AMD EPYC, Intel Xeon).", "vibrations by B3LYP-D4 in C-PCM water, in PySCF, 23 runs (27 to 40 atoms): 943 to 2,929 s each on 32 vCPUs (AMD EPYC, Intel Xeon).", "def2-TZVPD single points in PySCF, in four functionals in SMD water, and in ωB97M-V also in C-PCM and a vacuum, 8 runs (40 atoms): 1,079 to 1,653 s each on 16 vCPUs (AMD EPYC).", "search by a learned potential (OrbMol-v2) plus a model of solvation, 3 runs (13 to 28 atoms): 45 to 121 s each on 16 vCPUs (AMD EPYC).", "relaxation of the lowest candidates by B3LYP-D4 in C-PCM water, in PySCF, 2 runs (27 to 28 atoms): 77 to 460 s each on 16 vCPUs (AMD EPYC).", "relaxation of the lowest candidates by B3LYP-D4 in C-PCM water, in PySCF, 3 runs (3 to 13 atoms): 17 to 130 s each on 4 vCPUs (AMD EPYC).", "vibrations by B3LYP-D4 in C-PCM water, in PySCF, 3 runs (3 to 13 atoms): 7 to 184 s each on 4 vCPUs (AMD EPYC, Intel Xeon).", "search by a learned potential (OrbMol-v2) plus a model of solvation, 2 runs (3 to 4 atoms): 10 to 60 s each on 4 vCPUs (AMD EPYC).", "def2-TZVPD single points in PySCF, in four functionals in SMD water, and in ωB97M-V also in C-PCM and a vacuum, 2 runs (27 to 28 atoms): 678 to 724 s each on 8 vCPUs (AMD EPYC).", "def2-TZVPD single points in PySCF, in four functionals in SMD water, and in ωB97M-V also in C-PCM and a vacuum, 3 runs (3 to 13 atoms): 18 to 108 s each on 4 vCPUs (AMD EPYC, Intel Xeon)."]}